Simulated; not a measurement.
{"molecule": "SnMe3Br", "what": "The cross section and rate for the ionisation of bromotrimethyltin by electrons, with its polarisability, in the gas", "formula": "C3H9BrSn", "ligands": {"Me": "methyl"}, "about": "Each species is calculated as one molecule in vacuum, in its lowest form found. Molecules are chosen to fill series, and some have never been made.", "series": ["The ions of MMe3Br, in the gas", "The ions of SnBrX3, in the gas", "The ions of SnMe3X, in the gas", "The ions of SnMeₙBr, in the gas", "The ions of SnMe₄₋ₙBrₙ, in the gas"], "method": {"structure": "The lowest form found of the neutral, a singlet, from starts that the learned potential OrbMol-v2 proposed. It was relaxed in ωB97X-D3(BJ), in PySCF.", "cross_section": "The binary-encounter-Bethe (BEB) model of Kim and Rudd (Phys. Rev. A 50, 3954), a formula with no fitted constant, on the binding and kinetic energies of Hartree–Fock orbitals from PySCF 2.15.1. Those are in def2-TZVP. The level with the largest share (94%) of the orbital that ωB97X-D3(BJ)'s ion lacks is moved to ωB97M-V's vertical ionisation energy, as is any that lies above that, and the others keep Hartree–Fock's energies, which are often too deep. The rates depend strongly on those levels, so they're rougher than the peak. It's the total over all the ions that a collision gives, but leaves out excitation followed by autoionisation. Orbitals of like energies are listed together. Atoms beyond Ne have that basis uncontracted, and SBKJC core potentials, after Huo and Kim (Chem. Phys. Lett. 319, 576). Ionisation from those cores is left out.", "on_G₀W₀'s_levels": "The same sum, on ωB97X-D3(BJ)'s orbitals in that basis, with their binding energies from PySCF's G₀W₀ (density-fitted, by analytic continuation), and with no level moved. Each estimates a band of the photoelectron spectrum, without spin–orbit coupling, though beyond about 20 eV a real band often breaks up into satellites. Levels that DFT puts deeper than 40 eV only keep DFT's energies, and are marked so. A level's make-up is Löwdin's, in the free atoms' orbitals.", "dipole_and_polarisability": "ωB97M-V without its VV10 term, in PySCF, with all electrons in x2c-TZVPPall and diffuse functions. The polarisability is the electronic part alone, from the dipole in small static fields."}, "checks_against_measurements": ["On 13 measured peak cross sections of main-group molecules (etchants, CO2 and halides of Si, Ga, Ge and Sn), BEB on Hartree–Fock's levels is off by a mean of 1.54 Å² (20.6%), and it misses the limits that were set beforehand (20% in values, 50% in their differences, and 85% of those with the right sign). Its mean signed error is -9.8%, and its largest is 3.71 Å². Its differences between related molecules are 38% off, and 10 of the 11 that are clearly not zero have the right sign. On those 13, BEB on G₀W₀'s levels is off by 22.7%, and misses the limits too. On 7 more (alcohols, oxides of nitrogen and C2H2), which are too few to judge, the two are off by 12.5% and 20.6%, or 16.1% and 19.5% with a rough value for SiMe4.", "The rates, and the cross sections away from the peak, aren't checked.", "On 240 measured photoelectron bands up to 20 eV, of 50 small closed-shell molecules with no metal (matched in order), G₀W₀ is off by a mean of 0.24 eV (1.6%) and at most 1.0 eV, which passes the limit of 3% that was set beforehand. On 58 measured first bands of closed shells, many with heavy atoms, G₀W₀ is off by a mean of 0.15 eV (1.3%) and at most 0.5 eV, which passes the limit of 3% that was set beforehand. Radicals' aren't checked.", "On 16 measured polarisabilities (of hydrides, halides, three metallocenes and OsO4), ωB97M-V is off by a mean of 0.31 Å³ (3.6%), which passes the limit of 6% that was set beforehand, as do its trends. It had no case like this one, so this counts as unchecked."], "vertical_ionisation_energy_eV": {"ωB97M-V": 9.65, "PBE0-D3(BJ)": 9.34, "r²SCAN-D4": 9.17, "B2GP-PLYP-D3(BJ)": 9.59, "CCSD(T)": 9.7}, "Hartree–Fock_orbitals_[binding_eV,kinetic_eV,electrons]": [[10.4, 21.5, 4, "moved to the ionisation energy"], [11.6, 20.8, 6], [15.1, 25.8, 6], [15.4, 24.3, 6], [16.6, 16.8, 2], [25.3, 32.7, 4], [25.8, 29.1, 2], [27.2, 13.5, 2], [305.5, 435.9, 6]], "BEB_cross_section_Å²": {"10 eV": 0.122, "12 eV": 0.987, "15 eV": 3.0, "20 eV": 7.17, "30 eV": 12.6, "50 eV": 16.5, "70 eV": 16.9, "100 eV": 16.0, "200 eV": 12.2, "500 eV": 6.89, "1000 eV": 4.12}, "its_peak": {"eV": 66, "Å²": 16.9}, "BEB_rate_coefficient_for_Maxwellian_electrons_m³_per_s": {"kT = 2 eV": {"value": 5.3e-16, "with_the_methods'_highest_and_lowest_ionisation_energies": [5.2e-16, 6.7e-16]}, "kT = 3 eV": {"value": 4.2e-15, "with_the_methods'_highest_and_lowest_ionisation_energies": [4.1e-15, 4.8e-15]}, "kT = 5 eV": {"value": 2.6e-14, "with_the_methods'_highest_and_lowest_ionisation_energies": [2.6e-14, 2.8e-14]}, "kT = 10 eV": {"value": 1.3e-13, "with_the_methods'_highest_and_lowest_ionisation_energies": [1.3e-13, 1.3e-13]}}, "on_G₀W₀'s_levels": {"G₀W₀_levels_[binding_eV,kinetic_eV,electrons,make-up]": [[9.9, 21.8, 4, "68% Br 4p, 26% C 2p"], [11.0, 22.4, 4, "47% C 2p, 28% Br 4p"], [11.1, 19.9, 2, "66% Br 4p"], [14.2, 26.3, 6, "59% C 2p, 38% H 1s"], [14.5, 24.5, 6, "59% C 2p, 35% H 1s"], [15.5, 17.3, 2, "43% C 2p, 31% Sn 5s"], [22.3, 33.6, 4, "52% C 2s, 39% H 1s"], [22.6, 29.5, 2, "48% C 2s, 34% H 1s"], [23.2, 13.4, 2, "82% Br 4s"], [279.5, 435.5, 6, "99% C 1s", "DFT's"]], "BEB_cross_section_Å²": {"10 eV": 0.0165, "12 eV": 1.05, "15 eV": 3.34, "20 eV": 7.95, "30 eV": 13.8, "50 eV": 17.9, "70 eV": 18.3, "100 eV": 17.2, "200 eV": 13.0, "500 eV": 7.34, "1000 eV": 4.37}, "its_peak": {"eV": 64, "Å²": 18.3}, "BEB_rate_coefficient_for_Maxwellian_electrons_m³_per_s": {"kT = 2 eV": 5.5e-16, "kT = 3 eV": 4.5e-15, "kT = 5 eV": 2.8e-14, "kT = 10 eV": 1.4e-13}, "agreement": "Its first level, at 9.95 eV, is 2% above ωB97M-V's vertical ionisation energy without its spin–orbit shift. Its peak is 8% above that on Hartree–Fock's levels, and its rate at kT = 3 eV is 8% above theirs."}, "in_ωB97M-V": {"dipole_moment_D": 3.26, "mean_polarisability_Å³": 15.0}, "atoms_in_ωB97X-D3(BJ)_Å": "Sn 0.000 0.000 0.000; C -1.841 0.236 -1.027; H -2.671 0.345 -0.313; H -2.031 -0.642 -1.661; H -1.802 1.129 -1.665; C 0.565 1.714 1.115; H 0.586 2.597 0.460; H 1.567 1.569 1.542; H -0.148 1.895 1.934; C 0.113 -1.800 1.117; H -0.622 -1.793 1.936; H -0.090 -2.660 0.463; H 1.120 -1.912 1.544; Br 1.721 -0.222 -1.781", "run_times": ["ωB97X-D3(BJ) relaxations of a neutral species, with its vibrations, and its single points in four functionals and with spin–orbit coupling, and its ions at that structure, its Hartree–Fock orbitals and its dipole in small fields, in PySCF (14 atoms): 536 s on 8 vCPUs (AMD EPYC).", "ωB97X-D3(BJ) single points of a neutral and its cation, with the neutral's Hartree–Fock orbitals and G0W0 levels, in PySCF (14 atoms): 83 s on 4 vCPUs (Intel Xeon)."]}